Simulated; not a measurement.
{"formula": "V4O5F7", "space_group": "P1", "property": "effective masses", "method": {"name": "r²SCAN+U without spin–orbit coupling or phonons, as the bare bands' conductivity masses, averaged over each edge's carriers at 300 K", "program": "The DFT code and BoltzTraP2 26.3.1"}, "notes": ["A carrier's mass is the harmonic mean over directions.", "The distance to the next band is the least at one k-point, among the states within 0.1 eV of the edge.", "The moments are held in their order, which a real crystal may have lost at 300 K. Another order, even of nearly the same energy, can halve or double a heavy mass.", "Values are capped at 50 mₑ. A heavier mass is only rough, and the interpolation's noise can make it far too light.", "These masses can depend strongly on the U, and with the same U two codes differed by a quarter in one of our tests. Real carriers in such a crystal may hop as small polarons, which are left out.", "The remaining notes are on the crystal's structure and ground state.", "In our tests on five chlorides and bromides, the gap in r²SCAN with a U was up to 1.5 eV too narrow. We have tested no fluoride, whose gap may be several eV too narrow.", "r²SCAN+U can choose the wrong magnetic order, or give one to a crystal that really has none.", "A U can give moments to a compound with one d electron that really has none, as it does the metal SrVO₃, and VO₂, whose ions really pair."], "caution": "Some of these results are doubtful; see the notes after them.", "structure": {"cell": {"a": 5.112, "b": 5.242, "c": 8.903, "alpha": 72.96, "beta": 89.68, "gamma": 61.26}, "sites": [["V", "1a", 0, 0, 0], ["V", "1a", 0.2183, 0.5182, 0.7651], ["V", "1a", 0.5417, 0.0157, 0.5031], ["V", "1a", 0.7772, 0.5241, 0.2591], ["O", "1a", 0.0333, 0.7993, 0.8828], ["O", "1a", 0.0864, 0.2904, 0.8549], ["O", "1a", 0.569, 0.2635, 0.3527], ["O", "1a", 0.9003, 0.7812, 0.5917], ["O", "1a", 0.9105, 0.754, 0.1815], ["F", "1a", 0.0826, 0.2499, 0.4419], ["F", "1a", 0.4145, 0.7569, 0.6757], ["F", "1a", 0.4232, 0.7543, 0.0949], ["F", "1a", 0.4573, 0.2549, 0.6412], ["F", "1a", 0.5289, 0.7626, 0.3917], ["F", "1a", 0.5767, 0.29, 0.9351], ["F", "1a", 0.9738, 0.2362, 0.1501]], "relaxed_in": "r²SCAN+U (U = 1 eV on V)", "starting_structure": "a calculated one from the Materials Project"}, "values": {"electron_mass_mₑ": 2.1, "electron_masses_by_direction_mₑ": {"at 5° from b": 0.92, "at 4° from [10−1]": 3.0, "at 26° from the normal to the bc plane": "over 50"}, "electron_density_of_states_mass_mₑ": 4.0, "effective_density_of_conduction_states_at_300_K_per_cm3": 2e+20, "distance_to_the_next_conduction_band_of_its_spin_eV": 0.36, "hole_mass_mₑ": 22, "hole_masses_by_direction_mₑ": {"at 25° from [1−11]": 9.6, "at 13° from [110]": 39, "at 15° from [1−1−1]": "over 50"}, "hole_density_of_states_mass_mₑ": 18, "effective_density_of_valence_states_at_300_K_per_cm3": 1.9e+21, "distance_to_the_next_valence_band_of_its_spin_eV": 0.02}, "ground_state": {"method": "r²SCAN+U", "program": "dft", "energy_above_hull_meV_per_atom": 10, "magnetic_order": "antiferromagnetic"}, "notes_on_the_results": {"notes": ["Electrons: 0.92 mₑ at 5° from b, 2.95 at 4° from [10−1] and 1400 at 26° from the normal to the bc plane, with a harmonic mean of 2.10. Their density-of-states mass, with all bands and valleys, is 3.95 mₑ. At the edge's own wavevector, the next band of its spin lies 0.48 eV higher. Among the states within 0.1 eV of the edge, that vertical distance falls to about 0.36 eV.", "Holes: 9.56 mₑ at 25° from [1−11], 38.9 at 13° from [110] and 120 at 15° from [1−1−1], with a harmonic mean of 21.7. Their density-of-states mass, with all bands and valleys, is 18.2 mₑ. At the edge's own wavevector, the next band of its spin lies 0.11 eV lower. Among the states within 0.1 eV of the edge, that vertical distance falls to about 0.02 eV.", "The gap of these bands, 1.22 eV, is well under HSE06's, 2.68, but HSE06 can overstate the gaps of such compounds, so either may be the nearer.", "The magnetic cell is twice as large as the crystal's primitive cell. That folds the bands, so the next band can be the same one, brought from another wavevector."], "on_the_method": {"known_error": "We have no test on magnets or on bands as narrow as its holes', whose masses depend strongly on the functional and the U, and whose real carriers often hop as small polarons."}}, "run_times": {"this_property": ["r²SCAN+U single point with band energies, 6 runs (32 atoms, 128 k-points, spin-polarised): from 43 s (bands at 1 k-point) to 4.7 min (bands at 320 k-points) on 16 vCPUs (AMD EPYC), summing to 17 min.", "BoltzTraP2, band interpolation and Boltzmann transport (32 atoms, 10 bands, 594 irreducible k-points): 7 s on 4 vCPUs (AMD EPYC).", "Together these used 4.4 vCPU-hours."]}}